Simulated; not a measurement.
{"formula": "La", "space_group": "P6_3/mmc", "property": "dilute substitutional solute", "of": {"solute": "Pt"}, "method": {"name": "r²SCAN supercell, relaxed in a fixed cell and corrected for its strain", "program": "dft", "known_error": "In pure non-magnetic metals, plain r²SCAN missed 22 measured heats of solution by 0.13 eV on average and up to 0.5, 32 changes of volume by 0.6 Å³ and up to 3.8, with transition metals' the worst, and 18 bindings with a vacancy by 0.07 eV and up to 0.2, and all three heats at saturation were 0.3 to 0.7 eV too high."}, "notes": ["Those differ slightly, which adds to the error of any difference between the runs, and can by itself fail a check.", "One atom of Pt took the place of one of La in a supercell of 48 atoms that repeats every 12.0 Å, and the atoms were relaxed in the fixed cell. Each of two unlike sites was calculated.", "An element's sites are numbered in the order in which the structure lists them."], "values": {"heat_of_solution_from_its_element_eV": null, "heat_of_solution_at_saturation_eV": null, "change_of_volume_Å3_per_solute_atom": null, "strongest_binding_with_a_neighbouring_vacancy_eV": null}, "structure": {"cell": {"a": 3.782, "c": 12.036}, "sites": [["La", "2a", 0, 0, 0], ["La", "2c", "1/3", "2/3", 0.25]], "relaxed_in": "r²SCAN", "starting_structure": "a measured one from the Crystallography Open Database"}, "ground_state": {"method": "r²SCAN", "program": "dft", "energy_above_hull_meV_per_atom": 0, "magnetic_order": "none"}, "notes_on_the_results": {"notes": ["With the Pt on La2, a check fails. The crystal itself has a lower form, into which the defect lets it relax. With the atom put back, the supercell of 48 atoms relaxes to 5 meV per atom under the crystal, or 0.22 eV in all. There La has moved furthest, by 0.33 Å, and to within 0.1 Å the space group is P-62m. In a metal, so small a gain may come from the sampling of k-points. With the Pt on La1, a check fails. The crystal itself has a lower form, into which the defect lets it relax. With the atom put back, the supercell of 48 atoms relaxes to 5 meV per atom under the crystal, or 0.24 eV in all. There La has moved furthest, by 0.29 Å, and to within 0.1 Å the space group is P6_3/m. In a metal, so small a gain may come from the sampling of k-points. With a lone vacancy of La1, a check fails. One La lies 9.7 Å away, about as far as the supercell reaches, yet its bond to one La, which is 8.9 Å from the defect, goes from 3.78 to 3.51 Å. So the distortion may be that of the defect and its copies together, and a lone one's may differ. The crystal itself has a lower form, into which the defect lets it relax. With the atom put back, the supercell of 48 atoms relaxes to 5 meV per atom under the crystal, or 0.24 eV in all. There La has moved furthest, by 0.30 Å, and to within 0.1 Å the space group is P6_3/m. In a metal, so small a gain may come from the sampling of k-points. So the numbers below are only as calculated, and none counts as a value.", "Its heat of solution on La2 is −1.98 eV, counted from fcc Pt (space group Fm-3m), so dissolving it gives off heat. The heat would be −1.76 eV on La1. At saturation the heat on La2 is 0.83 eV, with a chemical potential, counted from the element at 0 K, of −2.81 eV for Pt, in equilibrium with solid La₇Pt₃ from the Materials Project. The higher the heat at saturation, the less dissolves.", "With the Pt on La2, relaxing moves the nearest atoms: 12 La by between 0.69 Å inwards and 0.32 Å outwards. The Pt ends 0.08 Å off the site, and as nearest neighbours has 12 La at 3.15 to 4.08 Å. By the cell's stress and the host's bulk modulus, each atom of Pt would swell the crystal by 3.5 Å³, or 9% of a mean atom's volume. One La lies 8.3 Å away, about as far as the supercell reaches, yet its bond to one La, which is 8.3 Å from the defect, goes from 4.14 to 4.03 Å. So the distortion may be that of the defect and its copies together, and a lone one's may differ. The solute is set against the supercell relaxed without it, which lies 0.22 eV under the undistorted crystal. The Pt has next to no moment.", "Its binding energy with a vacancy of La2 at 3.78 Å is 0.39 eV, so they attract. There the Pt, which is on La2, moves 0.05 Å away from the empty site. With other neighbours it is 0.31 eV for La1 at 3.72 Å. Each is counted from the solute and the vacancy in cells of their own, with every cell corrected for its strain. A lone vacancy takes 1.43 eV on La2 and 1.52 eV on La1. Each cell is also set against the host as that relaxes once the cell's defects are undone. Against the undistorted host, the binding of 0.39 eV would be 0.18 eV. The binding of 0.39 eV is counted from cells with net moments of 0.2 μB for the pair, 0.0 for the lone vacancy and 0.0 for the lone Pt, which the real crystal may lack. In the cell that gives the binding of 0.39 eV, one La lies 8.3 Å away, about as far as the supercell reaches, yet its bond to one La, which is 8.3 Å from the defect, goes from 4.14 to 4.03 Å. So the distortion may be that of the defect and its copies together, and a lone one's may differ.", "No site between the atoms was calculated. Each cell was relaxed again after the Pt, or a lone vacancy's neighbour, had been pushed 0.3 Å off its place, so that no symmetry could hold it. That lowered the cell's energy by 1.06 eV for the lone Pt on La2, 1.18 eV for the lone Pt on La1, 0.24 eV for the lone vacancy of La1, 0.53 eV for the pair with a vacancy of La2 at 3.78 Å and 0.34 eV for the lone vacancy of La2, and the results above are for those forms. A lower form may still have been missed. Zero-point motion and the entropy of vibrations are left out."]}, "run_times": {"this_property": ["Choice of a supercell: 3 s on 16 vCPUs (Intel Xeon).", "r²SCAN single point, 3 runs (4 atoms, 1,500 k-points): 8 to 15 s each on 4 vCPUs (AMD EPYC), summing to 37 s.", "r²SCAN single point, 2 runs (47 atoms, 5×5×5 k-mesh): 2.0 to 3.0 min each on 16 vCPUs (AMD EPYC).", "r²SCAN relaxation in a fixed cell, 20 runs (12 k-points): from 23 s (48 atoms, 3 steps) to 95 min (48 atoms, spin-polarised, 32 steps) on 16 vCPUs, summing to 5.0 h.", "r²SCAN single point, 10 runs: from 65 s (48 atoms, 12 k-points, spin-polarised) to 26 min (47 atoms, 12 k-points, spin-polarised) on 16 vCPUs (AMD EPYC), summing to 1.8 h.", "r²SCAN single point, 5 runs (5×5×5 k-mesh, spin-polarised): from 23 min to 43 min (both of those: 47 atoms) on 32 vCPUs (AMD EPYC), summing to 2.7 h.", "r²SCAN single point, 8 runs (5×5×5 k-mesh): from 47 min (48 atoms) to 69 min (47 atoms) on 16 vCPUs (AMD EPYC), summing to 7.3 h.", "r²SCAN relaxation in a fixed cell, 8 runs (12 k-points): from 34 s (48 atoms, 3 steps) to 6.5 min (47 atoms, 12 steps) on 16 vCPUs (AMD EPYC), summing to 26 min.", "Together these used 320 vCPU-hours.", "Its runs, timed or not, include those on the perfect crystal, but not any shared ones behind its elements' energies and its competing phases."]}}